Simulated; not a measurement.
{"formula": "ErAuAl", "space_group": "Pnma", "property": "Bader charges", "method": {"name": "r²SCAN, with Bader's analysis of the density", "program": "our DFT code", "known_error": "In our tests on ten compounds of lanthanides with 4f in the core, our DFT code's charge on the lanthanide was 0.03 to 0.08 e higher than VASP's, and no other element's differed by more."}, "notes": ["A Bader charge is not an oxidation state: in a salt it's usually smaller, and in an alloy it also counts how the atoms share the space.", "Our own script averages the atoms' charges, and gives any maximum of the density on a bond between two like atoms of a non-metal or metalloid to those atoms.", "Electrons between the atoms, as in an electride, count as an atom's unless the density has a maximum there.", "The values leave out spin–orbit coupling.", "The remaining notes are on the crystal's structure and ground state.", "Er is calculated as trivalent, with its 4f electrons held in the core, so their moment and levels are left out. Its PAW file is pslibrary's, regenerated with an added f projector that was set by agreement with VASP.", "The ground state's values with spin–orbit coupling are our DFT code's without it, plus the changes that VASP finds in r²SCAN, since our DFT code can't add it with our PAW files that hold 4f electrons in the core."], "structure": {"cell": {"a": 7.1, "b": 4.417, "c": 7.72}, "sites": [["Er", "4c", 0.0083, 0.25, 0.1987], ["Au", "4c", 0.2848, 0.25, 0.9057], ["Al", "4c", 0.1743, 0.25, 0.5783]], "relaxed_in": "r²SCAN", "starting_structure": "a calculated one from the Materials Project"}, "values": {"mean_charges_e": {"Er": 1.64, "Au": -2.91, "Al": 1.27}, "mean_basin_volumes_Å3": {"Er": 16.1, "Au": 33.6, "Al": 10.8}}, "ground_state": {"method": "r²SCAN", "program": "our DFT code", "energy_above_hull_meV_per_atom": 0, "magnetic_order_without_4f_moments": "none"}, "run_times": {"this_property": ["Our DFT code, r²SCAN single point with Bader charges (12 atoms, 400 k-points): 16 s on 16 vCPUs (AMD EPYC)."]}}